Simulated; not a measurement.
{"formula": "Na2CeYTe4", "space_group": "P2/m", "property": "Bader charges", "method": {"name": "r²SCAN+rVV10, with Bader's analysis of the density", "program": "our DFT code", "known_error": "In our tests on over 100 crystals, our DFT code's and VASP's mean charges of an element differed by 0.01 e in the median, and by about 0.3 e at most, in perchlorates, where our DFT code's match a calculation with all the electrons."}, "notes": ["A Bader charge is not an oxidation state: in a salt it's usually smaller, and in an alloy it also counts how the atoms share the space.", "Our own script averages the atoms' charges, and gives any maximum of the density on a bond between two like atoms of a non-metal or metalloid to those atoms.", "The values leave out spin–orbit coupling.", "The remaining notes are on the crystal's structure and ground state.", "r²SCAN leaves the 4f electron of trivalent Ce at the Fermi level, which can make an insulator a metal. A partly filled 4f shell has several states in r²SCAN, and a calculation can end in one that is up to 0.1 eV per atom above the lowest.", "r²SCAN+rVV10 can choose the wrong magnetic order, or give one to a crystal that really has none."], "caution": "The crystal's structure or ground state is in some doubt; see the notes after the results.", "structure": {"cell": {"a": 7.775, "b": 4.485, "c": 7.853, "beta": 109.22}, "sites": [["Na", "1a", 0, 0, 0], ["Na", "1e", 0.5, 0.5, 0], ["Ce", "1f", 0, 0.5, 0.5], ["Y", "1g", 0.5, 0, 0.5], ["Te", "2m", 0.2554, 0, 0.7417], ["Te", "2n", 0.2619, 0.5, 0.2626]], "relaxed_in": "r²SCAN+rVV10", "starting_structure": "a calculated one from the Alexandria database"}, "values": {"mean_charges_e": {"Na": 0.86, "Ce": 1.7, "Y": 1.88, "Te": -1.32}, "mean_basin_volumes_Å3": {"Na": 10.2, "Ce": 22.5, "Y": 16.7, "Te": 49.8}}, "ground_state": {"method": "r²SCAN+rVV10", "program": "our DFT code", "energy_above_hull_meV_per_atom": 4, "magnetic_order": "antiferromagnetic", "kind_of_order_is_decided_in_this_method": false}, "notes_on_the_results": {"notes": ["The remaining notes are on the crystal's structure and ground state.", "The magnetic order is undecided, since the lowest states are too close to rank with confidence.", "The gap depends on the order: in r²SCAN+rVV10 and on the same k-points, another state, with a net moment of 1.0 μB per formula unit, has a gap that is 0.06 eV narrower.", "Beside the open 4f shell of trivalent Ce, the gap in r²SCAN+rVV10 usually opens at the 4f levels, and one of this size was typically a third of HSE06's in our tests."]}, "run_times": {"this_property": ["Our DFT code, r²SCAN+rVV10 single point with Bader charges (16 atoms, 72 k-points, spin-polarised): 65 s on 16 vCPUs (AMD EPYC)."]}}